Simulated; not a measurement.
{"formula": "Ti2Te3Se", "space_group": "Pm", "property": "optical response and colour of a metal", "method": {"name": "r²SCAN+rVV10", "program": "dft", "known_error": "In our tests on 21 metals, its reflectance near 633 nm missed the measured one by 4 percentage points in the median, but by 19 to 28 in copper, TiN and AuAl₂, and in an earlier test by 38 in VN."}, "notes": ["The spectrum is that of independent particles, without local fields or spin–orbit coupling. The free electrons' damping isn't calculated, but taken as 0.1 eV. The transitions between bands are smeared by 0.1 eV, and their lifetimes, which would smooth peaks and dips, are left out.", "A reflectance is a flat surface's at normal incidence, and the colour is that of its mirror reflection in daylight. They and ε are means over polarisations. The film is free-standing and has that mean ε, and the sunlight is AM1.5G. The sphere is far smaller than the wavelength, and a value for a range is a mean over photon energy. The dip is the lowest clear local minimum from 390 to 750 nm, and its place is only rough.", "Local fields would change ε most for light polarised perpendicular to its layers.", "The lowest plasmon is taken as the first energy at which ε₁ rises through zero with an ε₂ under 2, or under 5 if that zero is sharp. The strongest peak of energy loss can lie far higher. Over 8 eV ε₁ often grazes zero, so the plasmon can be many eV wide, and another zero could have counted. Its energy hasn't been tested against measurement."], "structure": {"cell": {"a": 6.444, "b": 3.71, "c": 6.584, "beta": 90.28}, "sites": [["Ti", "1a", 0, 0, 0], ["Ti", "1b", 0.4832, 0.5, 0.9938], ["Te", "1a", 0.3224, 0, 0.7235], ["Te", "1a", 0.6597, 0, 0.2505], ["Te", "1b", 0.8233, 0.5, 0.7342], ["Se", "1b", 0.1592, 0.5, 0.2133]], "relaxed_in": "r²SCAN+rVV10", "starting_structure": "a calculated one from the Open Quantum Materials Database"}, "values": {"unscreened_plasma_energy_of_free_electrons_eV": 1.94, "least_unscreened_plasma_energy_over_polarisations_eV": 0.79, "polarisation_of_plasmon_and_onset": "in the direction in which the crystal conducts best", "lowest_plasmon_eV": 18.08, "interband_onset_eV": null, "reflectance_percent": {"450 nm": 35, "550 nm": 34, "633 nm": 35, "650 nm": 37}, "permittivity_at_633_nm": {"ε1": 3.8, "ε2": 7.4}, "dip_in_reflectance": {"wavelength_nm": 600, "reflectance_percent": 32}, "interband_ε2": {"0.5 eV": 9.0, "0.75 eV": 27, "1 eV": 26, "1.25 eV": 26, "1.5 eV": 13, "2 eV": 7.3, "3 eV": 12, "5 eV": 5.7}, "colour_CIELAB": {"L*": 65, "a*": 0, "b*": -2, "C*": 2}, "sunlight_absorbed_by_an_opaque_piece_percent": 55, "daylight_through_a_10_nm_film_percent": 46, "width_of_hyperbolic_range_eV": 0.1, "absorption_of_a_small_sphere_in_water_um2_per_um3": {"400 to 700 nm": 14, "700 to 1350 nm": 6.4}, "mean_interband_ε2_from_800_to_2500_nm": 22}, "ground_state": {"method": "r²SCAN+rVV10", "program": "dft", "energy_above_hull_meV_per_atom": 6, "magnetic_order": "none"}, "notes_on_the_results": {"notes": ["The free electrons' plasma energy is 1.94 eV (2.4 along a, 2.3 along b and 0.8 along c). The plasmon is given for light polarised in the direction in which the crystal conducts best. That polarisation's ε₁ first rises through zero at 0.48 eV, but with an ε₂ of 13 that is too damped to count as a plasmon. The lowest zero that is sharp, or has little loss, is the plasmon at 18.08 eV.", "Up to 8 eV, the mean ε₂ of the transitions between bands has local peaks of 26 at 0.9 eV and 12 at 3.2 eV. For light polarised in the direction in which the crystal conducts best, the ε₂ of the transitions between bands is already over 1 at 0.3 eV, the lowest energy that is looked at, so no onset is given. A clear window, in which it stays under 1 just above the plasmon, is looked for only where the plasmon lies under 5 eV.", "At 633 nm, depending on the polarisation, the reflectance runs from 33 to 36%, a contrast of 3 points.", "Between 0.5 and 5 eV, a small sphere of it in water absorbs with its most prominent peak at 1.87 eV, where its cross-section for each volume is 17 μm² per μm³ and ε is −0.79 + 7.9i for the polarisation that absorbs most. By 5 eV that cross-section has risen further, to 81. The sphere's plasmon needs ε₁ near −3.5 and a small ε₂.", "From 0.3 eV, the lowest energy that is looked at, to 0.40 eV the crystal is hyperbolic: ε₁ is negative for one polarisation and positive for another, and in both larger in size than ε₂. The loss matters least at 0.36 eV, where ε is −36 + 29i along a and 14 + 4.7i along c. Its upper end is set by the negative ε₁, and just beyond it ε is −19 + 19i along a."]}, "run_times": {"this_property": ["r²SCAN+rVV10 single point with independent-particle optics (6 atoms, 400 k-points, 200-point k-mesh for the optics, 100 bands, k·p interpolation between the k-points): 83 s on 4 vCPUs (AMD EPYC)."]}}